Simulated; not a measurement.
{"formula": "CuSe", "space_group": "Cmcm", "property": "Bader charges", "method": {"name": "r²SCAN+rVV10, with Bader's analysis of the density", "program": "our DFT code", "known_error": "In our tests on over 100 crystals, our DFT code's and VASP's mean charges of an element differed by 0.01 e in the median, and by about 0.3 e at most, in perchlorates, where our DFT code's match a calculation with all the electrons."}, "notes": ["Sites are numbered by element in the order of the structure's list, and are given only where an element's atoms differ by 0.05 e or more.", "A Bader charge is not an oxidation state: in a salt it's usually smaller, and in an alloy it also counts how the atoms share the space.", "Our own script averages the atoms' charges, and gives any maximum of the density on a bond between two like atoms of a non-metal or metalloid to those atoms.", "Electrons between the atoms, as in an electride, count as an atom's unless the density has a maximum there.", "The remaining notes are on the crystal's structure and ground state.", "A crystal with this formula and space group has been made, but this one began from another, predicted structure, and needn't have the same arrangement of atoms."], "caution": "The crystal's structure or ground state is in some doubt; see the notes after the results.", "structure": {"cell": {"a": 3.935, "b": 6.94, "c": 17.211}, "sites": [["Cu", "4c", 0, 0.0323, 0.25], ["Cu", "8f", 0, 0.2791, 0.5515], ["Se", "4c", 0, 0.362, 0.25], ["Se", "8f", 0, 0.3866, 0.0888]], "relaxed_in": "r²SCAN+rVV10", "starting_structure": "a calculated one from the Alexandria database"}, "values": {"mean_charges_e": {"Cu": 0.44, "Se": -0.44}, "charges_of_unlike_sites_e": {"Se1": -0.34, "Se2": -0.49}, "mean_basin_volumes_Å3": {"Cu": 14.6, "Se": 24.6}}, "ground_state": {"method": "r²SCAN+rVV10", "program": "our DFT code", "energy_above_hull_meV_per_atom": 75, "magnetic_order": "none"}, "notes_on_the_results": {"notes": ["The remaining notes are on the crystal's structure and ground state.", "The crystal lies 75 meV per atom above another structure of this formula, one from our own calculations in space group P-3m1.", "Another structure of this formula, one from the Materials Project in space group P6_3/mmc, lies 50 meV per atom below the crystal."]}, "run_times": {"this_property": ["Our DFT code, r²SCAN+rVV10 single point with Bader charges (12 atoms, 507 k-points): 33 s on 16 vCPUs (Intel Xeon)."]}}